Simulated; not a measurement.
{"formula": "Ca2NbMoO6", "space_group": "C2/m", "property": "magnetic ground state among collinear orders", "method": {"name": "r²SCAN+U (U = 2.7 eV on Mo)", "program": "dft", "known_error": "On oxides and halides with a U in our tests, it told rightly whether a magnet has a net moment or is an antiferromagnet in 158 of 184, missed measured ordered moments by 0.3 μB on average, and gave an order to 10 of 11 that really have none. Its competing phases and elements may have used one too. Put on one zero, their energies agreed within 0.13 meV per atom in nine of ten, but about one magnetic run in fifty ended in another state."}, "notes": ["The moments are spins alone, and a site's is that within a sphere whose radius is about 0.4 of its atom's shortest bond. That holds only a third to three quarters of a 4d or 5d ion's spin.", "The gap in r²SCAN+U may be too narrow, but a U on Mo or W can also open a gap in a crystal that is really a metal."], "caution": "Some of these results are doubtful; see the notes after them.", "values": {"magnetic_order": "antiferromagnetic", "kind_of_order_is_decided_in_this_method": true, "net_moment_μB_per_formula_unit": 0.0, "site_moments_μB": {"Mo": [1.65, -1.65]}, "list_of_orders": [{"order": "the ground state's order (spins opposed in half of the Mo–Mo pairs at 5.57 Å and 3/4 at 5.61 Å)", "energy_meV_per_magnetic_atom": -30}, {"order": "spins opposed in half of the Mo–Mo pairs at 5.57 Å and half at 5.61 Å", "energy_meV_per_magnetic_atom": -26}, {"order": "spins opposed in none of the Mo–Mo pairs at 5.57 Å and 3/4 at 5.61 Å", "energy_meV_per_magnetic_atom": -23}, {"order": "spins opposed in all of the Mo–Mo pairs at 5.57 Å and 1/4 at 5.61 Å", "energy_meV_per_magnetic_atom": -19.9}, {"order": "parallel spins", "energy_meV_per_magnetic_atom": 0}]}, "structure": {"cell": {"a": 9.619, "b": 5.617, "c": 5.599, "beta": 125.11}, "sites": [["Ca", "4i", 0.2505, 0, 0.772], ["Nb", "2a", 0, 0, 0], ["Mo", "2d", 0, 0.5, 0.5], ["O", "4i", 0.2403, 0, 0.3474], ["O", "8j", 0.0598, 0.2451, 0.8186]], "relaxed_in": "r²SCAN+U (U = 2.7 eV on Mo)", "starting_structure": "a calculated one from the Alexandria database"}, "ground_state": {"method": "r²SCAN+U", "program": "dft", "energy_above_hull_meV_per_atom": 0}, "notes_on_the_results": {"notes": ["By their coarse meshes of k-points, the list's energies can be several meV off.", "Spins are opposed in half of the Mo–Mo pairs at 5.57 Å and in 3/4 at 5.61 Å. The spins form alternating (1 1 −1) layers, 4.0 Å apart.", "This is the lowest state found from seven collinear starts. The list's distances and energies, per Mo, are from rougher runs with fewer k-points, on the structure relaxed from parallel spins. With the two compared states relaxed and with the full k-points, this state lies 30 meV per Mo below parallel spins. The list leaves out further states, from −17.9 up.", "By our own fit to the orders' energies, the couplings compete. So a non-collinear order, which this search leaves out, may be lower."]}}